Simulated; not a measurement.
{"material": "amorphous Sc₁O₁.₂₉N₀.₁₄ on InAlAs₂", "family": "amorphous insulators on silicon, germanium and other cubic channels", "design": {"channel": "InAlAs2", "host": "Sc", "guest": null, "share": 0.3, "nitrogen": 0.1}, "what": "one periodic stack of amorphous Sc₁O₁.₂₉N₀.₁₄ and InAlAs₂(001), with two interfaces", "formula": "Al24In24Sc62As40N10O90", "method": "A stack is periodic, with two abrupt interfaces on InAlAs₂(001), and has no native oxide, interlayer, hydrogen or fixed charge. Both of the channel's faces end in Al and In. The insulator has just enough extra anions to take the electrons of the faces' cut bonds. The channel is an unstrained, ordered cell of eight atoms, and not a random alloy. The insulator was melted and quenched between the faces by the learned potential PET-MAD, with every mass set to 25 u, under restraints that keep the channel whole, its back bonds free of anions, the anions apart and the film unpolarised. Then r²SCAN relaxed it for up to about eight steps at one k-point, with the channel's inner planes held, and lined up the two sides by the potentials at their atoms. The insulator's edges are medians over 6 cells of the glass alone, which PET-MAD quenched and r²SCAN relaxed. They are from PBE0 with 1/ε∞ of exact exchange, in one snapshot of PET-MAD's zero-point and 300 K vibrations. The channel's edges are HSE06's at r²SCAN's lattice, with the valence edge raised as spin–orbit coupling raises r²SCAN's. The code is our DFT code, but for the channel's lattice and spin–orbit shift and the glass's ε∞, which are VASP's.", "check_against_measurements": {"summary": "This method failed its check, against internal photoemission from one group on 12 channels and photoemission from seven groups on silicon. Between channels, a change in the insulator's conduction edge over the channel's valence edge was 0.68 eV off (root mean square), where 0.5 was allowed and predicting no change gives 0.70. A change of insulator was 0.69 eV off for electrons, against 0.64, and 0.87 for holes, against 0.92. Without silica, both were about twice as far off as predicting no change. Against internal photoemission, the conduction edges of insulators other than silica lay 0.5 eV too low on silicon, on average, and 0.5 eV too high on germanium. Barriers for holes were 0.7 eV too high on average, and Al₂O₃'s and HfO₂'s on silicon 0.9 to 2.3 eV too high. Nine of the alloy channels weren't compared, SiGe among them. The channel's gap, which the barrier for electrons subtracts, is unchecked, as are the density, the permittivity and the bonds.", "properties": {}}, "caveats": ["The potential feels no long-range field, and it sets where the ions near the interface end up, and so the interface's dipole. Melting eight pairs again in r²SCAN moved their mean barriers by up to 0.7 eV, and the standard errors leave that out.", "A stack has a gap if r²SCAN gives it over 0.3 eV at its one k-point. The others are averaged in, and the mean is unsound if they are the majority.", "By our own rule, a cell is partly crystallised if its cations' strongest Bragg peak is over half a perfect crystal's. Glassy ones have 0.15 to 0.4 of it, and some lie between.", "The hybrid's gaps of these glasses can miss those of real films by about 2 eV either way. Silica's is 9.9 eV against a measured 8.9 (Afanas'ev and Stesmans, 2000)."], "this_stack": {"electron_barrier_ev": 1.703, "hole_barrier_ev": 1.992, "r2scan_gap_at_one_k_point_ev": 1.656}, "mean_of_all_stacks": {"electron_barrier_ev": 1.767, "hole_barrier_ev": 1.927, "percent_with_a_gap": 100.0}, "partly_crystallised": false, "strongest_bragg_peak_of_the_cations": 0.233, "mean_atom_of_the_channel_faces": {"bonds_to_insulator_anions": 2.062, "bonds_to_insulator_cations": 0.438, "bonds_along_the_face": 0.0, "share_with_under_four_bonds": 0.062}, "largest_force_left_ev_angstrom": 0.294, "quench_ps": 13.8, "structure_from_learned_potential": {"lattice_angstrom": [[11.771, 0.0, 0.0], [0.0, 11.771, 0.0], [0.0, 0.0, 32.939]], "sites_fractional": [["Al", 0.0348, 0.0358, 0.4473], ["In", 0.2669, 0.2705, 0.4311], ["Al", 0.9583, 0.5469, 0.4591], ["In", 0.228, 0.7158, 0.4361], ["Al", 0.5132, 0.0163, 0.4555], ["In", 0.7186, 0.2426, 0.4565], ["Al", 0.4815, 0.4851, 0.4602], ["In", 0.7334, 0.7705, 0.4516], ["As", 0.1039, 0.3927, 0.403], ["As", 0.3998, 0.1207, 0.4015], ["As", 0.1152, 0.8815, 0.3996], ["As", 0.3967, 0.614, 0.4035], ["As", 0.6042, 0.3726, 0.4054], ["As", 0.8816, 0.136, 0.4095], ["As", 0.6005, 0.8832, 0.4047], ["As", 0.8628, 0.6392, 0.4024], ["Al", 0.0007, 0.2535, 0.3596], ["In", 0.2554, 0.0027, 0.3562], ["Al", 0.9946, 0.7501, 0.3577], ["In", 0.251, 0.4996, 0.357], ["Al", 0.5053, 0.2511, 0.3568], ["In", 0.752, 0.0032, 0.3608], ["Al", 0.4991, 0.7489, 0.358], ["In", 0.7441, 0.4935, 0.3596], ["As", 0.1142, 0.125, 0.3127], ["As", 0.3858, 0.375, 0.3127], ["As", 0.1142, 0.625, 0.3127], ["As", 0.3858, 0.875, 0.3127], ["As", 0.6142, 0.125, 0.3127], ["As", 0.8858, 0.375, 0.3127], ["As", 0.6142, 0.625, 0.3127], ["As", 0.8858, 0.875, 0.3127], ["Al", 0.0, 0.0, 0.268], ["In", 0.25, 0.25, 0.268], ["Al", 0.0, 0.5, 0.268], ["In", 0.25, 0.75, 0.268], ["Al", 0.5, 0.0, 0.268], ["In", 0.75, 0.25, 0.268], ["Al", 0.5, 0.5, 0.268], ["In", 0.75, 0.75, 0.268], ["As", 0.1142, 0.375, 0.2233], ["As", 0.3858, 0.125, 0.2233], ["As", 0.1142, 0.875, 0.2233], ["As", 0.3858, 0.625, 0.2233], ["As", 0.6142, 0.375, 0.2233], ["As", 0.8858, 0.125, 0.2233], ["As", 0.6142, 0.875, 0.2233], ["As", 0.8858, 0.625, 0.2233], ["Al", 0.0, 0.25, 0.1787], ["In", 0.25, 0.0, 0.1787], ["Al", 0.0, 0.75, 0.1787], ["In", 0.25, 0.5, 0.1787], ["Al", 0.5, 0.25, 0.1787], ["In", 0.75, 0.0, 0.1787], ["Al", 0.5, 0.75, 0.1787], ["In", 0.75, 0.5, 0.1787], ["As", 0.1142, 0.125, 0.134], ["As", 0.3858, 0.375, 0.134], ["As", 0.1142, 0.625, 0.134], ["As", 0.3858, 0.875, 0.134], ["As", 0.6142, 0.125, 0.134], ["As", 0.8858, 0.375, 0.134], ["As", 0.6142, 0.625, 0.134], ["As", 0.8858, 0.875, 0.134], ["Al", 0.0037, 0.9957, 0.0854], ["In", 0.2573, 0.245, 0.0861], ["Al", 0.0073, 0.4943, 0.0883], ["In", 0.242, 0.7619, 0.0863], ["Al", 0.4921, 0.0071, 0.0892], ["In", 0.7569, 0.247, 0.089], ["Al", 0.4988, 0.5035, 0.0911], ["In", 0.7586, 0.7457, 0.0896], ["As", 0.127, 0.3764, 0.0413], ["As", 0.3898, 0.1235, 0.0356], ["As", 0.1033, 0.8683, 0.0337], ["As", 0.4086, 0.6498, 0.0475], ["As", 0.614, 0.3774, 0.0487], ["As", 0.9064, 0.1396, 0.0415], ["As", 0.6265, 0.891, 0.0523], ["As", 0.8974, 0.6209, 0.0421], ["Al", 0.0278, 0.2519, 0.9873], ["In", 0.221, 0.0208, 0.9904], ["Al", 0.0151, 0.6874, 0.9819], ["In", 0.2688, 0.5237, 0.0095], ["Al", 0.5357, 0.2449, 0.9965], ["In", 0.7467, 0.028, 0.0071], ["Al", 0.5491, 0.7654, 0.0018], ["In", 0.7435, 0.5066, 0.0039], ["O", 0.9924, 0.8521, 0.7289], ["O", 0.486, 0.1126, 0.8051], ["O", 0.2102, 0.0629, 0.5401], ["Sc", 0.5268, 0.0645, 0.6139], ["O", 0.5209, 0.2443, 0.6315], ["Sc", 0.2302, 0.9575, 0.4928], ["O", 0.6571, 0.6087, 0.6525], ["Sc", 0.5847, 0.9639, 0.7839], ["O", 0.5007, 0.8397, 0.9597], ["Sc", 0.3613, 0.0089, 0.8903], ["Sc", 0.5184, 0.706, 0.631], ["O", 0.6376, 0.0826, 0.4745], ["O", 0.9791, 0.0121, 0.7979], ["Sc", 0.4426, 0.7575, 0.7577], ["O", 0.5462, 0.1597, 0.5593], ["Sc", 0.7774, 0.5259, 0.6203], ["O", 0.1261, 0.7993, 0.8221], ["N", 0.4173, 0.978, 0.4964], ["O", 0.0102, 0.1935, 0.5374], ["O", 0.8396, 0.0666, 0.5653], ["O", 0.2816, 0.3173, 0.6603], ["O", 0.4089, 0.5727, 0.654], ["O", 0.897, 0.9663, 0.6494], ["Sc", 0.1625, 0.2396, 0.5648], ["O", 0.2289, 0.0124, 0.7459], ["O", 0.9444, 0.3409, 0.9576], ["O", 0.1703, 0.1388, 0.6137], ["O", 0.1217, 0.1529, 0.97], ["O", 0.397, 0.5752, 0.5019], ["Sc", 0.9698, 0.6881, 0.7094], ["Sc", 0.2128, 0.3648, 0.7499], ["O", 0.5429, 0.3451, 0.7051], ["O", 0.6317, 0.6541, 0.9801], ["Sc", 0.059, 0.5025, 0.5594], ["O", 0.1164, 0.6358, 0.733], ["Sc", 0.9115, 0.3871, 0.7334], ["Sc", 0.0832, 0.9543, 0.8373], ["O", 0.1435, 0.3779, 0.5177], ["O", 0.171, 0.2171, 0.781], ["O", 0.3154, 0.6968, 0.7941], ["O", 0.8392, 0.7904, 0.5879], ["O", 0.7341, 0.0522, 0.8902], ["Sc", 0.6657, 0.269, 0.6681], ["Sc", 0.732, 0.4131, 0.8341], ["O", 0.2571, 0.9982, 0.8397], ["Sc", 0.8587, 0.9042, 0.7606], ["O", 0.9882, 0.6284, 0.8253], ["O", 0.9754, 0.8878, 0.8769], ["N", 0.9326, 0.678, 0.9345], ["O", 0.6121, 0.5015, 0.4876], ["N", 0.2219, 0.7121, 0.8916], ["O", 0.4221, 0.8523, 0.8775], ["Sc", 0.8748, 0.2478, 0.5754], ["Sc", 0.2581, 0.628, 0.6978], ["O", 0.1275, 0.1541, 0.4589], ["Sc", 0.7807, 0.1717, 0.7653], ["Sc", 0.1104, 0.2361, 0.657], ["O", 0.8221, 0.8134, 0.8111], ["Sc", 0.0449, 0.9241, 0.6776], ["Sc", 0.0049, 0.0181, 0.5462], ["Sc", 0.9116, 0.4744, 0.9228], ["O", 0.4693, 0.9275, 0.7394], ["O", 0.622, 0.1273, 0.7341], ["O", 0.6945, 0.0924, 0.6515], ["Sc", 0.8121, 0.9261, 0.8577], ["O", 0.1198, 0.3776, 0.6067], ["O", 0.5055, 0.6386, 0.8996], ["O", 0.6564, 0.299, 0.8759], ["N", 0.7303, 0.4744, 0.9399], ["Sc", 0.7584, 0.9264, 0.6158], ["O", 0.6343, 0.7456, 0.5127], ["Sc", 0.3026, 0.1096, 0.7847], ["Sc", 0.2062, 0.5631, 0.9196], ["O", 0.8643, 0.4719, 0.7862], ["Sc", 0.3244, 0.9447, 0.7026], ["Sc", 0.5859, 0.3195, 0.5771], ["O", 0.1439, 0.4657, 0.7937], ["N", 0.7332, 0.2732, 0.5271], ["O", 0.0782, 0.3623, 0.7058], ["Sc", 0.29, 0.7999, 0.8413], ["Sc", 0.5988, 0.9853, 0.6956], ["Sc", 0.8759, 0.1206, 0.674], ["Sc", 0.033, 0.7634, 0.5], ["O", 0.7161, 0.5592, 0.5633], ["O", 0.2901, 0.943, 0.9378], ["O", 0.3578, 0.5465, 0.9511], ["Sc", 0.0326, 0.2913, 0.4854], ["O", 0.9062, 0.5199, 0.6883], ["Sc", 0.4103, 0.2338, 0.6807], ["Sc", 0.0398, 0.1224, 0.7558], ["O", 0.2085, 0.9303, 0.6588], ["N", 0.0495, 0.9459, 0.4922], ["O", 0.818, 0.6985, 0.7381], ["Sc", 0.6902, 0.3039, 0.9343], ["Sc", 0.0361, 0.7228, 0.8787], ["O", 0.179, 0.5614, 0.6502], ["Sc", 0.5388, 0.5275, 0.9429], ["Sc", 0.8246, 0.6459, 0.7981], ["Sc", 0.6272, 0.1419, 0.8546], ["O", 0.14, 0.6102, 0.9745], ["O", 0.7441, 0.898, 0.9637], ["O", 0.8643, 0.0591, 0.7317], ["O", 0.6706, 0.2899, 0.7949], ["Sc", 0.0028, 0.7496, 0.6006], ["O", 0.0826, 0.6338, 0.4622], ["O", 0.9094, 0.4043, 0.469], ["O", 0.69, 0.8907, 0.7366], ["O", 0.3663, 0.2397, 0.7438], ["O", 0.5508, 0.6514, 0.7287], ["O", 0.6509, 0.1629, 0.9769], ["O", 0.9172, 0.4011, 0.5551], ["Sc", 0.788, 0.7125, 0.5372], ["O", 0.4818, 0.4422, 0.5633], ["O", 0.9532, 0.5674, 0.6079], ["N", 0.4511, 0.7181, 0.5717], ["O", 0.0254, 0.7565, 0.6588], ["O", 0.325, 0.2664, 0.5546], ["O", 0.6906, 0.5845, 0.8306], ["O", 0.2508, 0.5255, 0.5664], ["N", 0.6192, 0.8474, 0.654], ["Sc", 0.6813, 0.7358, 0.7027], ["O", 0.0869, 0.6796, 0.5516], ["Sc", 0.3866, 0.1068, 0.5402], ["O", 0.8604, 0.81, 0.4944], ["Sc", 0.2271, 0.9837, 0.6018], ["O", 0.7214, 0.36, 0.618], ["Sc", 0.3322, 0.415, 0.5262], ["O", 0.944, 0.2368, 0.6331], ["O", 0.0691, 0.5044, 0.889], ["Sc", 0.2887, 0.4598, 0.6227], ["O", 0.5384, 0.8113, 0.8062], ["Sc", 0.2989, 0.6733, 0.541], ["Sc", 0.7905, 0.445, 0.5167], ["O", 0.896, 0.5947, 0.5072], ["O", 0.5313, 0.3457, 0.9559], ["O", 0.5142, 0.0721, 0.8943], ["O", 0.3817, 0.3708, 0.4691], ["O", 0.4403, 0.0606, 0.6722], ["O", 0.8001, 0.2754, 0.7061], ["N", 0.6989, 0.8161, 0.8889], ["Sc", 0.4999, 0.8745, 0.5465], ["Sc", 0.487, 0.5095, 0.7031], ["O", 0.0498, 0.1092, 0.6925], ["O", 0.724, 0.0435, 0.8093], ["O", 0.2337, 0.7865, 0.4983], ["Sc", 0.6905, 0.0948, 0.5337], ["Sc", 0.5507, 0.5921, 0.5359], ["Sc", 0.0032, 0.4576, 0.832], ["Sc", 0.0353, 0.4762, 0.6527], ["Sc", 0.3774, 0.7653, 0.9261], ["Sc", 0.149, 0.6412, 0.791], ["O", 0.8715, 0.4091, 0.8674], ["O", 0.9341, 0.2515, 0.7713], ["O", 0.0767, 0.9035, 0.5841], ["O", 0.6341, 0.9596, 0.5721], ["Sc", 0.5937, 0.7168, 0.8555], ["O", 0.3378, 0.7715, 0.7073], ["Sc", 0.766, 0.7416, 0.9405], ["N", 0.3984, 0.9847, 0.5843], ["Sc", 0.6241, 0.9498, 0.9218], ["Sc", 0.5328, 0.2383, 0.7638], ["O", 0.3323, 0.496, 0.7284]]}, "structure_after_r2scan": {"lattice_angstrom": [[11.771, 0.0, 0.0], [0.0, 11.771, 0.0], [0.0, 0.0, 32.939]], "sites_fractional": [["Al", 0.0263, 0.0327, 0.4467], ["In", 0.2563, 0.2559, 0.431], ["Al", 0.9272, 0.5512, 0.4601], ["In", 0.2068, 0.6914, 0.4482], ["Al", 0.5014, 0.9993, 0.458], ["In", 0.7103, 0.2219, 0.4583], ["Al", 0.4756, 0.4523, 0.4529], ["In", 0.7718, 0.7652, 0.4464], ["As", 0.1019, 0.3865, 0.4033], ["As", 0.3987, 0.1136, 0.4025], ["As", 0.1216, 0.8745, 0.4042], ["As", 0.3825, 0.6107, 0.4084], ["As", 0.6089, 0.3591, 0.4047], ["As", 0.8755, 0.1322, 0.4087], ["As", 0.6032, 0.8674, 0.4089], ["As", 0.8797, 0.6353, 0.3953], ["Al", 0.9983, 0.2518, 0.3594], ["In", 0.2524, 0.9978, 0.3572], ["Al", 0.0059, 0.7569, 0.3562], ["In", 0.2477, 0.4975, 0.3579], ["Al", 0.4993, 0.245, 0.3566], ["In", 0.7443, 0.9957, 0.3613], ["Al", 0.4941, 0.744, 0.3602], ["In", 0.7423, 0.4927, 0.3586], ["As", 0.1142, 0.125, 0.3127], ["As", 0.3858, 0.375, 0.3127], ["As", 0.1142, 0.625, 0.3127], ["As", 0.3858, 0.875, 0.3127], ["As", 0.6142, 0.125, 0.3127], ["As", 0.8858, 0.375, 0.3127], ["As", 0.6142, 0.625, 0.3127], ["As", 0.8858, 0.875, 0.3127], ["Al", 0.0, 0.0, 0.268], ["In", 0.25, 0.25, 0.268], ["Al", 0.0, 0.5, 0.268], ["In", 0.25, 0.75, 0.268], ["Al", 0.5, 0.0, 0.268], ["In", 0.75, 0.25, 0.268], ["Al", 0.5, 0.5, 0.268], ["In", 0.75, 0.75, 0.268], ["As", 0.1142, 0.375, 0.2233], ["As", 0.3858, 0.125, 0.2233], ["As", 0.1142, 0.875, 0.2233], ["As", 0.3858, 0.625, 0.2233], ["As", 0.6142, 0.375, 0.2233], ["As", 0.8858, 0.125, 0.2233], ["As", 0.6142, 0.875, 0.2233], ["As", 0.8858, 0.625, 0.2233], ["Al", 0.0, 0.25, 0.1787], ["In", 0.25, 0.0, 0.1787], ["Al", 0.0, 0.75, 0.1787], ["In", 0.25, 0.5, 0.1787], ["Al", 0.5, 0.25, 0.1787], ["In", 0.75, 0.0, 0.1787], ["Al", 0.5, 0.75, 0.1787], ["In", 0.75, 0.5, 0.1787], ["As", 0.1142, 0.125, 0.134], ["As", 0.3858, 0.375, 0.134], ["As", 0.1142, 0.625, 0.134], ["As", 0.3858, 0.875, 0.134], ["As", 0.6142, 0.125, 0.134], ["As", 0.8858, 0.375, 0.134], ["As", 0.6142, 0.625, 0.134], ["As", 0.8858, 0.875, 0.134], ["Al", 0.0039, 0.9943, 0.0847], ["In", 0.2522, 0.249, 0.0861], ["Al", 0.0014, 0.4985, 0.0883], ["In", 0.2405, 0.7627, 0.086], ["Al", 0.4895, 0.008, 0.0889], ["In", 0.756, 0.2454, 0.089], ["Al", 0.4973, 0.5035, 0.0911], ["In", 0.7528, 0.7512, 0.0896], ["As", 0.1105, 0.3734, 0.0417], ["As", 0.3872, 0.1293, 0.035], ["As", 0.1067, 0.8713, 0.0309], ["As", 0.3985, 0.6429, 0.0481], ["As", 0.6108, 0.3738, 0.0493], ["As", 0.8933, 0.1267, 0.0412], ["As", 0.6126, 0.8842, 0.0509], ["As", 0.8909, 0.6269, 0.042], ["Al", 0.9988, 0.2497, 0.9903], ["In", 0.2118, 0.0465, 0.99], ["Al", 0.0113, 0.6859, 0.9817], ["In", 0.2603, 0.5122, 0.0106], ["Al", 0.5401, 0.2425, 0.9957], ["In", 0.7351, 0.0122, 0.0034], ["Al", 0.5293, 0.7574, 0.001], ["In", 0.7309, 0.5117, 0.006], ["O", 0.9602, 0.8283, 0.7248], ["O", 0.4477, 0.0899, 0.8148], ["O", 0.1952, 0.052, 0.5393], ["Sc", 0.5064, 0.0487, 0.6175], ["O", 0.4952, 0.2298, 0.6346], ["Sc", 0.2163, 0.9484, 0.4914], ["O", 0.6223, 0.5858, 0.6548], ["Sc", 0.5432, 0.9426, 0.7901], ["O", 0.4664, 0.8307, 0.9614], ["Sc", 0.3584, 0.0265, 0.8784], ["Sc", 0.4639, 0.6894, 0.6409], ["O", 0.6249, 0.068, 0.4767], ["O", 0.9534, 0.9702, 0.7898], ["Sc", 0.4281, 0.738, 0.7582], ["O", 0.5276, 0.1446, 0.5627], ["Sc", 0.7401, 0.5239, 0.6154], ["O", 0.1253, 0.7651, 0.8226], ["N", 0.4008, 0.9665, 0.4985], ["O", 0.9841, 0.1919, 0.5338], ["O", 0.8196, 0.0681, 0.5655], ["O", 0.2507, 0.2591, 0.6609], ["O", 0.3773, 0.5298, 0.6561], ["O", 0.8684, 0.9382, 0.6449], ["Sc", 0.1404, 0.2175, 0.5619], ["O", 0.1863, 0.9898, 0.7365], ["O", 0.9024, 0.3274, 0.9603], ["O", 0.0926, 0.0947, 0.6047], ["O", 0.104, 0.1681, 0.9703], ["O", 0.3437, 0.5748, 0.5114], ["Sc", 0.9581, 0.6606, 0.7077], ["Sc", 0.1915, 0.326, 0.751], ["O", 0.5224, 0.3147, 0.7101], ["O", 0.6078, 0.6445, 0.9798], ["Sc", 0.042, 0.4724, 0.5655], ["O", 0.1084, 0.6306, 0.7334], ["Sc", 0.8926, 0.342, 0.7383], ["Sc", 0.0659, 0.9185, 0.8295], ["O", 0.1257, 0.3651, 0.52], ["O", 0.1522, 0.1766, 0.7825], ["O", 0.3053, 0.67, 0.7917], ["O", 0.7936, 0.7365, 0.5934], ["O", 0.7246, 0.0115, 0.8917], ["Sc", 0.6439, 0.2611, 0.6676], ["Sc", 0.7343, 0.3823, 0.8365], ["O", 0.2389, 0.9677, 0.8328], ["Sc", 0.8247, 0.8641, 0.7585], ["O", 0.977, 0.6062, 0.8229], ["O", 0.9617, 0.8596, 0.871], ["N", 0.9278, 0.6682, 0.9352], ["O", 0.5737, 0.4893, 0.49], ["N", 0.2159, 0.7189, 0.8956], ["O", 0.4013, 0.8654, 0.8822], ["Sc", 0.8494, 0.2477, 0.5728], ["Sc", 0.2396, 0.5941, 0.696], ["O", 0.1196, 0.1498, 0.4591], ["Sc", 0.7498, 0.1288, 0.7664], ["Sc", 0.08, 0.1948, 0.6546], ["O", 0.7937, 0.7744, 0.8097], ["Sc", 0.0176, 0.9015, 0.6752], ["Sc", 0.9807, 0.0177, 0.5488], ["Sc", 0.9077, 0.4768, 0.9262], ["O", 0.3949, 0.9137, 0.7548], ["O", 0.5765, 0.0859, 0.746], ["O", 0.6662, 0.0824, 0.6532], ["Sc", 0.7927, 0.8878, 0.8572], ["O", 0.0931, 0.3373, 0.6075], ["O", 0.502, 0.578, 0.8888], ["O", 0.6822, 0.2725, 0.8825], ["N", 0.7334, 0.4897, 0.9411], ["Sc", 0.7242, 0.8817, 0.618], ["O", 0.5807, 0.7394, 0.5237], ["Sc", 0.2841, 0.0599, 0.7794], ["Sc", 0.2129, 0.5637, 0.9213], ["O", 0.8587, 0.4285, 0.7912], ["Sc", 0.3036, 0.9159, 0.699], ["Sc", 0.5579, 0.3071, 0.5784], ["O", 0.1302, 0.4349, 0.7938], ["N", 0.709, 0.2631, 0.527], ["O", 0.0543, 0.3087, 0.7098], ["Sc", 0.295, 0.784, 0.8408], ["Sc", 0.6036, 0.9674, 0.6999], ["Sc", 0.8388, 0.0945, 0.6715], ["Sc", 0.0188, 0.7803, 0.5125], ["O", 0.6809, 0.5442, 0.5596], ["O", 0.2714, 0.9909, 0.9311], ["O", 0.3479, 0.5085, 0.9535], ["Sc", 0.017, 0.289, 0.4829], ["O", 0.9022, 0.4873, 0.7012], ["Sc", 0.3912, 0.2009, 0.6851], ["Sc", 0.0311, 0.0887, 0.7536], ["O", 0.1834, 0.9138, 0.6548], ["N", 0.0301, 0.9489, 0.4929], ["O", 0.7992, 0.679, 0.7359], ["Sc", 0.7147, 0.307, 0.9399], ["Sc", 0.0324, 0.7002, 0.8783], ["O", 0.1441, 0.5047, 0.6583], ["Sc", 0.5236, 0.5121, 0.9414], ["Sc", 0.8164, 0.611, 0.7953], ["Sc", 0.6336, 0.1212, 0.8608], ["O", 0.139, 0.6107, 0.9752], ["O", 0.7135, 0.8712, 0.9634], ["O", 0.7814, 0.0058, 0.7234], ["O", 0.6533, 0.2496, 0.8017], ["Sc", 0.9641, 0.714, 0.6025], ["O", 0.0465, 0.6378, 0.4726], ["O", 0.8976, 0.406, 0.4704], ["O", 0.6222, 0.8433, 0.7435], ["O", 0.3453, 0.2091, 0.7465], ["O", 0.5264, 0.6142, 0.7325], ["O", 0.6583, 0.163, 0.979], ["O", 0.8861, 0.4051, 0.553], ["Sc", 0.7387, 0.7028, 0.5354], ["O", 0.4547, 0.4288, 0.5643], ["O", 0.921, 0.5369, 0.6165], ["N", 0.4046, 0.7079, 0.5824], ["O", 0.0164, 0.7319, 0.6572], ["O", 0.3039, 0.2538, 0.5581], ["O", 0.6857, 0.5469, 0.8263], ["O", 0.2231, 0.4986, 0.575], ["N", 0.6005, 0.8257, 0.6587], ["Sc", 0.6518, 0.701, 0.7043], ["O", 0.0555, 0.6436, 0.557], ["Sc", 0.3686, 0.0951, 0.5426], ["O", 0.8419, 0.8097, 0.5042], ["Sc", 0.1962, 0.9555, 0.5971], ["O", 0.6933, 0.3519, 0.6171], ["Sc", 0.3077, 0.4064, 0.5277], ["O", 0.9097, 0.2366, 0.6377], ["O", 0.0723, 0.5099, 0.8896], ["Sc", 0.2571, 0.4139, 0.6267], ["O", 0.4955, 0.7837, 0.8134], ["Sc", 0.255, 0.6568, 0.5526], ["Sc", 0.752, 0.4387, 0.513], ["O", 0.805, 0.5977, 0.4892], ["O", 0.5427, 0.3411, 0.9556], ["O", 0.511, 0.0633, 0.8971], ["O", 0.3647, 0.3614, 0.4699], ["O", 0.4293, 0.0313, 0.6774], ["O", 0.7672, 0.242, 0.7101], ["N", 0.6797, 0.7783, 0.8891], ["Sc", 0.4696, 0.8543, 0.5513], ["Sc", 0.4622, 0.4761, 0.7061], ["O", 0.0042, 0.0764, 0.6912], ["O", 0.6984, 0.0045, 0.8115], ["O", 0.2065, 0.7833, 0.5079], ["Sc", 0.6689, 0.0791, 0.5365], ["Sc", 0.5056, 0.5815, 0.5374], ["Sc", 0.9996, 0.4421, 0.8355], ["Sc", 0.9923, 0.4243, 0.6568], ["Sc", 0.3172, 0.8285, 0.9326], ["Sc", 0.1441, 0.6137, 0.7904], ["O", 0.8713, 0.4039, 0.8725], ["O", 0.9052, 0.1965, 0.7708], ["O", 0.0408, 0.8643, 0.5734], ["O", 0.6103, 0.942, 0.5758], ["Sc", 0.5874, 0.6728, 0.852], ["O", 0.3459, 0.7416, 0.6945], ["Sc", 0.7498, 0.7087, 0.9404], ["N", 0.3707, 0.9775, 0.5883], ["Sc", 0.5974, 0.9137, 0.9196], ["Sc", 0.5047, 0.2119, 0.7726], ["O", 0.3055, 0.4614, 0.7292]]}, "definitions": "The barrier for holes is the channel's valence edge less the insulator's, and that for electrons is the insulator's conduction edge less the channel's. By our own rule, the glass's valence edge passes over one filled level for every 20 anions, which in oxides usually puts it 0.2 to 0.7 eV under the highest, and with nitrogen can put it further. Its conduction edge passes over up to as many empty levels that are spread over fewer than ten atoms.", "run_times": ["r²SCAN and HSE06 on the channel's crystal in our DFT code (8 atoms): 322 s on 16 vCPUs (Intel Xeon).", "melt, quench and vibrations of the glass with PET-MAD, 6 runs (107 atoms): 2,250 to 2,379 s each on 4 vCPUs (AMD EPYC).", "r²SCAN relaxation of the glass in our DFT code, 6 runs (107 atoms): 133 to 619 s each on 16 vCPUs (AMD EPYC, Intel Xeon).", "levels of the glass in our DFT code, once with HSE06 and twice with dielectric-dependent PBE0, 6 runs (107 atoms): 190 to 621 s each on 16 vCPUs (AMD EPYC, Intel Xeon).", "melt and quench of the insulator on the channel with PET-MAD, 10 runs (250 atoms): 735 to 2,441 s each on 16 vCPUs (AMD EPYC, Intel Xeon).", "r²SCAN relaxation of the stack in our DFT code, 10 runs (250 atoms): 259 to 1,109 s each on 16 vCPUs (AMD EPYC, Intel Xeon)."]}